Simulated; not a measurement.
{"formula": "MgNb2O6", "space_group": "P4_2/mnm", "property": "lattice thermal conductivity", "of": {"temperature_K": 300}, "method": {"name": "harmonic phonons by finite displacements in r²SCAN", "program": "Our DFT code for the forces and phonopy 4.13 for the interpolation, with our own scripts for the force constants and sums", "known_error": "In our tests of r²SCAN, 11 of 136 crystals with a measured structure had an imaginary mode, and in 7 crystals whose lowest mode was at 20i to 73i cm⁻¹, VASP's lay within 9 cm⁻¹ of it."}, "notes": ["The remaining notes are on the crystal's structure and ground state.", "The gap in r²SCAN is typically 20 to 30% too narrow, by our tests."], "caution": "Some of these results are doubtful; see the notes after them.", "structure": {"cell": {"a": 4.728, "c": 9.184}, "sites": [["Mg", "2a", 0, 0, 0], ["Nb", "4e", 0, 0, 0.3322], ["O", "4f", 0.3107, 0.3107, 0], ["O", "8j", 0.298, 0.298, 0.3247]], "relaxed_in": "r²SCAN", "starting_structure": "a guess, made by putting other elements into another crystal's structure, and relaxing or resizing it with learned potentials"}, "values": {"conductivity_W_per_m_K": null}, "ground_state": {"method": "r²SCAN", "program": "our DFT code", "energy_above_hull_meV_per_atom": 36, "magnetic_order": "none"}, "notes_on_the_results": {"notes": ["No conductivity was calculated, since the Boltzmann equation needs every phonon to be real.", "There are imaginary modes at 8 of the 8 wavevectors that were calculated. The lowest calculated mode is 112i cm⁻¹ at Z. It has 87% of its kinetic energy on Nb and 12% on O, and moves the atoms mostly perpendicular to c. Nb moves furthest. So the crystal would distort at 0 K, unless zero-point motion prevents it. Heat can make such a structure stable, which harmonic phonons can't show.", "The remaining notes are on the crystal's structure and ground state.", "The crystal lies 36 meV per atom above another structure of this formula, a measured one (COD 9012222) in space group Pbcn."]}, "run_times": {"this_property": ["Our DFT code, r²SCAN single point, 11 runs (18 atoms, 64 k-points): 13 to 25 s each on 4 vCPUs (AMD EPYC), summing to 3.9 min.", "Our DFT code, r²SCAN single point, 49 runs: from 15 s (36 atoms, 32 k-points) to 89 s (72 atoms, 16 k-points) on 16 vCPUs (AMD EPYC), summing to 22 min.", "Our DFT code, r²SCAN DFPT permittivity and Born charges with their ground state (18 atoms, 64 k-points, further k-points of its own for the field's response): 14 s on 16 vCPUs (AMD EPYC).", "phonopy, phonon spectrum and thermal properties from given force constants (18 atoms): 7 s on 4 vCPUs (Intel Xeon).", "phonopy, phonon density of states from given force constants (18 atoms): 2 s on 4 vCPUs (Intel Xeon).", "Together these used 6.2 vCPU-hours."]}}